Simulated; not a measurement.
{"formula": "Ba3AgAu3", "space_group": "Imm2", "property": "optical response and colour of a metal", "method": {"name": "r²SCAN", "program": "dft", "known_error": "In our tests on 21 metals, its reflectance near 633 nm missed the measured one by 4 percentage points in the median, but by 19 to 28 in copper, TiN and AuAl₂, and in an earlier test by 38 in VN."}, "notes": ["The spectrum is that of independent particles, without local fields or spin–orbit coupling. The free electrons' damping isn't calculated, but taken as 0.1 eV. The transitions between bands are smeared by 0.1 eV, and their lifetimes, which would smooth peaks and dips, are left out.", "A reflectance is a flat surface's at normal incidence, and the colour is that of its mirror reflection in daylight. They and ε are means over polarisations. The film is free-standing and has that mean ε, and the sunlight is AM1.5G. The sphere is far smaller than the wavelength, and a value for a range is a mean over photon energy.", "r²SCAN puts the filled d bands of Au too high, so any transitions from them begin too low, in a true metal by some tenths of an eV.", "The lowest plasmon is taken as the first energy at which ε₁ rises through zero with an ε₂ under 2, or under 5 if that zero is sharp. The strongest peak of energy loss can lie far higher."], "values": {"unscreened_plasma_energy_of_free_electrons_eV": 3.27, "least_unscreened_plasma_energy_over_polarisations_eV": 3.03, "polarisation_of_plasmon_and_onset": "along b", "lowest_plasmon_eV": 7.24, "interband_onset_eV": null, "reflectance_percent": {"450 nm": 44, "550 nm": 49, "633 nm": 50, "650 nm": 51}, "permittivity_at_633_nm": {"ε1": -3.7, "ε2": 11}, "interband_ε2": {"0.5 eV": 29, "0.75 eV": 19, "1 eV": 17, "1.25 eV": 24, "1.5 eV": 20, "2 eV": 11, "3 eV": 5.1, "5 eV": 4.6}, "plasmonic_quality_−ε1/ε2_at_633_nm": 0.33, "colour_CIELAB": {"L*": 75, "a*": -2, "b*": 5, "C*": 6}, "sunlight_absorbed_by_an_opaque_piece_percent": 48, "daylight_through_a_10_nm_film_percent": 43, "width_of_hyperbolic_range_eV": 0.0, "absorption_of_a_small_sphere_in_water_um2_per_um3": {"400 to 700 nm": 35, "700 to 1350 nm": 8.0}, "mean_interband_ε2_from_800_to_2500_nm": 21}, "structure": {"cell": {"a": 4.485, "b": 4.707, "c": 21.294}, "sites": [["Ba", "2a", 0, 0, 0], ["Ba", "2a", 0, 0, 0.3652], ["Ba", "2b", 0, 0.5, 0.1782], ["Ag", "2b", 0, 0.5, 0.7471], ["Au", "2a", 0, 0, 0.5337], ["Au", "2a", 0, 0, 0.8264], ["Au", "2b", 0, 0.5, 0.6171]], "relaxed_in": "r²SCAN", "starting_structure": "a calculated one from the Alexandria database"}, "ground_state": {"method": "r²SCAN", "program": "dft", "energy_above_hull_meV_per_atom": 19, "magnetic_order": "none"}, "notes_on_the_results": {"notes": ["The free electrons' plasma energy is 3.27 eV (3.0 along a, 3.6 along b and 3.1 along c). The plasmon is given for light polarised along b, where the crystal conducts best. That polarisation's ε₁ first rises through zero at 0.89 eV, but with an ε₂ of 19 that is too damped to count as a plasmon. The lowest zero that is sharp, or has little loss, is the plasmon at 7.24 eV. By axis, the lowest plasmons are: 7.89 eV (a zero at 1.05 eV is too damped) along a, 7.24 eV (a zero at 0.89 eV is too damped) along b and 3.27 eV (a zero at 0.89 eV is too damped) along c.", "Up to 8 eV, the mean ε₂ of the transitions between bands has local peaks of 25 at 1.3 eV and 6.4 at 4.2 eV. For light polarised along b, the ε₂ of the transitions between bands is already over 1 at 0.3 eV, the lowest energy that is looked at, so no onset is given. A clear window, in which it stays under 1 just above the plasmon, is looked for only where the plasmon lies under 5 eV.", "At 633 nm, by axis, ε is −0.34 + 6.8i along a, −4.7 + 12i along b and −5.9 + 15i along c. Depending on the polarisation, it reflects 37% along a, 55% along b and 58% along c, a contrast of 21 points.", "Between 0.5 and 5 eV, a small sphere of it in water absorbs with its most prominent peak at 2.86 eV, where its cross-section for each volume is 55 μm² per μm³ and ε is −2.6 + 3.2i for the polarisation that absorbs most. By 5 eV that cross-section has risen further, to 69. The sphere's plasmon needs ε₁ near −3.5 and a small ε₂.", "From 4.17 eV to 5.71 eV, ε₁ is negative for one polarisation and positive for another, and that is the widest of several such stretches. But to count as hyperbolic it has to be larger in size than ε₂ in both, and no such range is 0.05 eV wide. Within that stretch it comes nearest at 4.32 eV, where ε is 3.5 + 6.1i along a, −1.8 + 5.5i along b and 1.1 + 6.7i along c."]}, "run_times": {"this_property": ["r²SCAN single point with independent-particle optics (7 atoms, 320 k-points, 160-point k-mesh for the optics, 130 bands, k·p interpolation between the k-points): 2.0 min on 4 vCPUs (AMD EPYC)."]}}